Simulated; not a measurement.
{"formula": "CoNi5Pt6", "space_group": "Immm", "property": "electric field gradients and quadrupole couplings", "method": {"name": "r²SCAN", "program": "our DFT code", "known_error": "These runs use our DFT code's usual PAW data, as the ground state did."}, "notes": ["The gradients are for atoms at rest. Vzz is the tensor's principal value of largest size. A coupling is the size of eQVzz/h, for the isotope's tabulated quadrupole moment Q (Stone, IAEA, INDC(NDS)-0833, 2021). A site's number counts its element's sites in the structure's order.", "Spin–orbit coupling is left out, which can move the gradients at and beside Pt. In our tests it moved some heavy elements' by next to nothing, and Bi's in Bi₂Se₃ by over half.", "The gradients are those of the magnetic state, whose order, uneven filling of the orbitals or slight distortion can give a site a gradient or an asymmetry that the structure's symmetry forbids. Where it makes a site's atoms differ, the largest is given. An NQR line leaves out the hyperfine field of that order, which would split it.", "The remaining notes are on the crystal's structure and ground state.", "r²SCAN can give a metal moments that are too large, or that the real one lacks, and can choose the wrong order."], "caution": "Some of these results are doubtful; see the notes after them.", "structure": {"cell": {"a": 3.827, "b": 7.194, "c": 11.484}, "sites": [["Co", "2a", 0, 0, 0], ["Ni", "2d", 0.5, 0, 0.5], ["Ni", "4i", 0, 0, 0.3326], ["Ni", "4j", 0.5, 0, 0.1631], ["Pt", "4h", 0, 0.2469, 0.5], ["Pt", "8l", 0, 0.2514, 0.1671]], "relaxed_in": "r²SCAN", "starting_structure": "a calculated one from the Alexandria database"}, "values": {"sites": {"Co": {"Vzz_1e21_V_per_m2": -4.08, "asymmetry": 0.12, "isotope": "59Co", "quadrupole_coupling_size_MHz": 41.4, "highest_NQR_line_MHz": 8.86}, "Ni1": {"Vzz_1e21_V_per_m2": 4.32, "asymmetry": 0.05, "isotope": "61Ni", "quadrupole_coupling_size_MHz": 16.9, "highest_NQR_line_MHz": 8.46}, "Ni2": {"Vzz_1e21_V_per_m2": 3.01, "asymmetry": 0.12, "isotope": "61Ni", "quadrupole_coupling_size_MHz": 11.8, "highest_NQR_line_MHz": 5.91}, "Ni3": {"Vzz_1e21_V_per_m2": 2.52, "asymmetry": 0.18, "isotope": "61Ni", "quadrupole_coupling_size_MHz": 9.87, "highest_NQR_line_MHz": 4.96}, "Pt1": {"Vzz_1e21_V_per_m2": 6.62, "asymmetry": 0.16, "Vzz_axis": "along b"}, "Pt2": {"Vzz_1e21_V_per_m2": 7.07, "asymmetry": 0.06, "Vzz_axis": "along b"}}}, "ground_state": {"method": "r²SCAN", "program": "our DFT code", "energy_above_hull_meV_per_atom": 0, "magnetic_order": "ferromagnetic"}, "notes_on_the_results": {"notes": ["At Pt1, a coarser mesh of k-points changes the gradient by 5%.", "At Pt2, a coarser mesh of k-points changes the gradient by 6%.", "By Löwdin's projections in our DFT code, Pt1's d orbitals hold 9.03 electrons, and dxy + dx²−y² − (dxz + dyz)/2 − dz² is −0.09, with z along the axis of Vzz; Pt2's d orbitals hold 9.03 electrons, and dxy + dx²−y² − (dxz + dyz)/2 − dz² is −0.09, with z along the axis of Vzz. These counts move charge from anions to cations, so they compare only between sites with like neighbours, and to about 0.03 electron. A positive imbalance makes Vzz more positive, but uneven p orbitals, which aren't counted, often outweigh it.", "The gradient at Pt1 and Pt2 is what is left of large parts that cancel.", "The gradient at Ni1, Ni2 and Ni3 is less sure than the known error says. In our repeats of gradients over 0.3 × 10²¹ V/m² that passed our other checks, our DFT code's and VASP's sizes differed by over a quarter at 17 of 48 sites of Ni, against 4% of the sites of most other elements.", "At Co, Ni1, Ni2 and Ni3, a coarser mesh of k-points may change the gradient by up to a quarter, or by 0.04 × 10²¹ V/m² where it is small.", "We haven't compared a gradient at Pt1 and Pt2 with measurement, so the known error doesn't cover it."]}, "run_times": {"this_property": ["Our DFT code, r²SCAN single point with electric field gradients (12 atoms, 1,152 k-points, spin-polarised): 2.4 min on 16 vCPUs (Intel Xeon).", "Our DFT code, r²SCAN single point with electric field gradients on a coarser k-mesh as a check (12 atoms, 540 k-points, spin-polarised): 4.3 min on 4 vCPUs (Intel Xeon).", "Our DFT code, r²SCAN single point (12 atoms, 540 k-points, spin-polarised): 81 s on 16 vCPUs (AMD EPYC).", "Together these used 77 vCPU-minutes."]}}